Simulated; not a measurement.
{"formula": "Tl2SeO4", "space_group": "Pnma", "property": "the elastic constants, and the bulk, shear and Young's moduli", "method": {"name": "small strains, starting from the crystal as relaxed in optB88-vdW", "program": "VASP 6.6.1", "run_in": "optB88-vdW", "as_run": ["VASP strained the relaxed crystal, in optB88-vdW."], "in_general": "The cell is strained slightly along each independent direction, its atoms are relaxed, and the elastic constants are read from the stresses, in the ground state's own method and magnetic order. The moduli are Hill's means for a dense polycrystal at 0 K. They say how a perfect crystal gives at first, and nothing of when it yields or breaks. Our DFT code, VASP or ABINIT gives the forces and stresses, and our own scripts fit the constants to them. Outside our DFT code they also relax the atoms, and they correct VASP's stress for its cutoff."}, "notes": ["VASP strained the relaxed crystal, in optB88-vdW."], "caution": "Some of these results are doubtful; see the notes after them.", "structure": {"cell": {"a": 7.967, "b": 6.062, "c": 10.962}, "sites": [["Tl", "4c", 0.0057, 0.25, 0.2095], ["Tl", "4c", 0.3328, 0.25, 0.9198], ["Se", "4c", 0.2851, 0.25, 0.5764], ["O", "4c", 0.2097, 0.25, 0.4323], ["O", "4c", 0.4953, 0.25, 0.5767], ["O", "8d", 0.212, 0.022, 0.6462]], "relaxed_in": "optB88-vdW", "starting_structure": "a measured one from the Crystallography Open Database"}, "values": {"bulk_modulus_in_GPa": 29, "shear_modulus_in_GPa": 8, "Young's_modulus_in_GPa": 21}, "notes_on_the_results": {"notes": ["Elastic constants in GPa (atoms relaxed under strains of about 1%, x along a and y in the plane of a and b): C₁₁ = 49.6, C₁₂ = 24.3, C₁₃ = 18.7, C₂₂ = 33.9, C₂₃ = 28.1, C₃₃ = 38.3, C₄₄ = 4.3, C₅₅ = 11.8, C₆₆ = 10.5.", "A polycrystal, by Hill's mean: bulk modulus 29.3 GPa, shear modulus 7.6 GPa, Young's modulus 20.9 GPa, Poisson's ratio 0.38. The crystal is so anisotropic that the mean is only a rough guide, since Reuss's and Voigt's bounds put the shear modulus between 6.4 and 8.7 GPa."]}, "run_times": {"this_calculation": ["The learned potential PET-OMat, finite-difference Hessian to precondition DFT's relaxation, 7 runs (28 atoms): 16 to 18 s each on 4 vCPUs (AMD EPYC), summing to 2.0 min.", "VASP, optB88-vdW relaxation in a fixed cell for the elastic constants, 7 runs (28 atoms, 36 k-points): from 7.3 min (4 steps) to 24 min (9 steps) on 32 vCPUs (AMD EPYC), summing to 1.9 h.", "Together these used 60 vCPU-hours."]}}